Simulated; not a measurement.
{"material": "amorphous Ga₀.₈Nb₀.₂O₁.₇ on monolayer MoS₂", "family": "amorphous insulators on monolayer channels", "design": {"channel": "MoS2", "host": "Ga", "guest": "Nb", "share": 0.2, "nitrogen": 0}, "what": "one cell of amorphous Ga₀.₈Nb₀.₂O₁.₇", "formula": "Ga35Nb9O75", "method": "Quenched from the melt with the learned potential PET-MAD, which also gave the vibrations, and relaxed with its cell in r²SCAN (our DFT code). The gap with vibrations is from one snapshot, so its difference from the gap at rest is noisy. A gap is at Γ. It passes over one filled level for every 20 anions, and up to as many empty ones that are spread over fewer than ten atoms. The optical permittivity is from r²SCAN in VASP.", "check_against_measurements": {"summary": "This method failed its check, against 20 barriers for holes by photoemission on MoS₂ and WS₂ of one or more layers. A change of insulator was 1.31 eV off (root mean square), where 0.5 was allowed and predicting no change gives 1.28. The values were 1.0 eV off, and the worst, one each of TiO₂ and ZnO, 2.5 eV. Three changes of channel on silica were 0.95 eV off, against 0.57. Six conduction edges by internal photoemission were from 0.4 eV too low to 1.4 eV too high. These figures are from before hydrogen was tethered to the anions in the melt. The channel's gap, which the barrier for electrons subtracts, is unchecked, as are the density, the permittivity and the bonds.", "properties": {}}, "caveats": ["By our own rule, a cell is partly crystallised if its cations' strongest Bragg peak is over half a perfect crystal's. Glassy ones have 0.15 to 0.4 of it, and some lie between.", "The hybrid's gaps of these glasses can miss those of real films by about 2 eV either way. Silica's is 9.9 eV against a measured 8.9 (Afanas'ev and Stesmans, 2000)."], "quench_ps": 14.7, "partly_crystallised": false, "density_g_cm3": 4.755, "optical_permittivity_zz": 3.64, "gap_ev": {"r2scan": 3.277, "hse06": 4.421, "dielectric_dependent_pbe0": 5.416, "dielectric_dependent_pbe0_with_vibrations": 5.156}, "cations": {"Ga": {"anions_around": 4.514, "median_bond_angstrom": 1.886}, "Nb": {"anions_around": 5.556, "median_bond_angstrom": 1.999}}, "largest_force_left_ev_angstrom": 0.05, "structure_from_learned_potential": {"lattice_angstrom": [[11.628, 0.0, 0.0], [0.0, 11.628, 0.0], [0.0, 0.0, 11.628]], "sites_fractional": [["O", 0.6134, 0.9538, 0.5103], ["Ga", 0.8372, 0.6978, 0.4276], ["Nb", 0.2944, 0.0601, 0.6476], ["Ga", 0.6094, 0.2005, 0.2355], ["Nb", 0.1922, 0.5615, 0.8118], ["O", 0.981, 0.0613, 0.894], ["O", 0.8851, 0.6484, 0.6753], ["O", 0.8685, 0.8159, 0.5269], ["O", 0.8197, 0.4848, 0.8644], ["Ga", 0.2355, 0.3047, 0.47], ["O", 0.5735, 0.5899, 0.8319], ["Ga", 0.4863, 0.9863, 0.1319], ["O", 0.9132, 0.3934, 0.2932], ["O", 0.8345, 0.3752, 0.0608], ["Ga", 0.0116, 0.4412, 0.403], ["Ga", 0.5356, 0.6939, 0.7224], ["O", 0.5229, 0.3173, 0.1788], ["Ga", 0.8979, 0.2816, 0.1726], ["O", 0.5842, 0.0279, 0.7835], ["Ga", 0.7534, 0.0944, 0.0457], ["O", 0.2059, 0.1648, 0.5388], ["O", 0.6831, 0.7244, 0.3884], ["O", 0.3313, 0.5889, 0.7292], ["O", 0.8044, 0.7566, 0.8373], ["O", 0.7035, 0.497, 0.2484], ["O", 0.446, 0.8386, 0.4285], ["Ga", 0.457, 0.3282, 0.0289], ["O", 0.1893, 0.1693, 0.931], ["Nb", 0.1076, 0.5783, 0.1779], ["O", 0.2261, 0.4314, 0.8886], ["O", 0.5668, 0.917, 0.2539], ["O", 0.6115, 0.0984, 0.1114], ["Ga", 0.8093, 0.5182, 0.1251], ["O", 0.1094, 0.5294, 0.6761], ["O", 0.0566, 0.2487, 0.1322], ["O", 0.4412, 0.9523, 0.9858], ["O", 0.7524, 0.2574, 0.2606], ["O", 0.1782, 0.8609, 0.3492], ["Ga", 0.6449, 0.7783, 0.2394], ["Nb", 0.8677, 0.3343, 0.8818], ["O", 0.8547, 0.2988, 0.7271], ["O", 0.0192, 0.9361, 0.1969], ["Nb", 0.0271, 0.1461, 0.4956], ["Ga", 0.1552, 0.3162, 0.003], ["Ga", 0.9372, 0.7918, 0.1707], ["O", 0.169, 0.9148, 0.9983], ["Ga", 0.3402, 0.8318, 0.8934], ["Ga", 0.7599, 0.3851, 0.3518], ["Nb", 0.5666, 0.6273, 0.9839], ["O", 0.8782, 0.1707, 0.5354], ["O", 0.0361, 0.6241, 0.8816], ["O", 0.1222, 0.742, 0.1355], ["O", 0.124, 0.4655, 0.0794], ["Ga", 0.3014, 0.195, 0.21], ["O", 0.6182, 0.7937, 0.9755], ["O", 0.4115, 0.7049, 0.9935], ["Ga", 0.6649, 0.0247, 0.641], ["Ga", 0.5768, 0.7749, 0.5028], ["O", 0.2863, 0.9673, 0.8038], ["O", 0.3424, 0.8531, 0.1782], ["O", 0.5297, 0.2758, 0.9034], ["O", 0.4169, 0.083, 0.2412], ["Ga", 0.0272, 0.8476, 0.4316], ["Ga", 0.073, 0.7802, 0.9232], ["O", 0.5424, 0.6726, 0.1786], ["Ga", 0.0309, 0.0977, 0.1826], ["Ga", 0.5617, 0.9124, 0.8863], ["O", 0.74, 0.3893, 0.5017], ["O", 0.2831, 0.602, 0.2081], ["O", 0.8047, 0.9726, 0.7004], ["O", 0.134, 0.5102, 0.328], ["O", 0.6546, 0.7763, 0.647], ["O", 0.4659, 0.8177, 0.7918], ["Nb", 0.4997, 0.0134, 0.3958], ["O", 0.3947, 0.1626, 0.7105], ["Ga", 0.5369, 0.184, 0.782], ["Ga", 0.3071, 0.5198, 0.352], ["O", 0.7236, 0.6118, 0.0319], ["O", 0.4607, 0.5054, 0.3406], ["O", 0.7754, 0.81, 0.1571], ["O", 0.9412, 0.803, 0.0121], ["O", 0.6454, 0.1857, 0.6528], ["Ga", 0.8117, 0.8003, 0.6778], ["O", 0.7509, 0.9656, 0.9506], ["Ga", 0.7802, 0.8077, 0.9886], ["Ga", 0.1089, 0.8894, 0.6486], ["O", 0.9464, 0.7624, 0.3272], ["Ga", 0.0153, 0.6242, 0.5947], ["O", 0.9364, 0.5688, 0.4649], ["Ga", 0.544, 0.4799, 0.2167], ["O", 0.2755, 0.2978, 0.3213], ["O", 0.4965, 0.6475, 0.5768], ["O", 0.019, 0.3283, 0.9069], ["O", 0.1986, 0.0655, 0.1837], ["Ga", 0.2909, 0.809, 0.456], ["O", 0.1319, 0.0695, 0.705], ["O", 0.3917, 0.0562, 0.5016], ["Ga", 0.8856, 0.6191, 0.83], ["O", 0.071, 0.3224, 0.4867], ["O", 0.3055, 0.4395, 0.5051], ["O", 0.8756, 0.1217, 0.1374], ["O", 0.7795, 0.1816, 0.9105], ["Nb", 0.1861, 0.8992, 0.1771], ["O", 0.0411, 0.9785, 0.5226], ["O", 0.2213, 0.7242, 0.8794], ["Ga", 0.3551, 0.573, 0.5762], ["O", 0.5022, 0.488, 0.0544], ["O", 0.5871, 0.1444, 0.382], ["Ga", 0.8382, 0.0436, 0.8371], ["O", 0.051, 0.8699, 0.7899], ["O", 0.0914, 0.7569, 0.5529], ["O", 0.2854, 0.6521, 0.4568], ["Ga", 0.3872, 0.7024, 0.1507], ["O", 0.2621, 0.8974, 0.5902], ["Nb", 0.1381, 0.0361, 0.8745], ["Ga", 0.7693, 0.274, 0.5987], ["O", 0.3096, 0.2869, 0.0774], ["O", 0.0195, 0.1321, 0.3432], ["O", 0.9407, 0.6032, 0.1646]]}, "structure_after_r2scan": {"lattice_angstrom": [[11.602, -0.054, -0.004], [-0.054, 11.522, -0.007], [-0.004, -0.007, 11.694]], "sites_fractional": [["O", 0.6152, 0.9558, 0.5104], ["Ga", 0.8369, 0.6975, 0.4294], ["Nb", 0.295, 0.0608, 0.6456], ["Ga", 0.6067, 0.1978, 0.2349], ["Nb", 0.192, 0.5628, 0.8121], ["O", 0.9811, 0.0631, 0.8929], ["O", 0.8845, 0.6481, 0.6758], ["O", 0.8676, 0.8165, 0.5276], ["O", 0.8138, 0.4823, 0.859], ["Ga", 0.2346, 0.3033, 0.47], ["O", 0.5725, 0.5894, 0.8313], ["Ga", 0.4824, 0.9829, 0.1337], ["O", 0.914, 0.3927, 0.2911], ["O", 0.8362, 0.376, 0.0581], ["Ga", 0.0102, 0.4409, 0.4027], ["Ga", 0.5333, 0.6938, 0.7224], ["O", 0.5196, 0.316, 0.181], ["Ga", 0.8976, 0.2811, 0.1694], ["O", 0.5843, 0.029, 0.7832], ["Ga", 0.7511, 0.0942, 0.0451], ["O", 0.2037, 0.1637, 0.5393], ["O", 0.6832, 0.7235, 0.3893], ["O", 0.3313, 0.5944, 0.7293], ["O", 0.8035, 0.7567, 0.8377], ["O", 0.7045, 0.4975, 0.247], ["O", 0.4467, 0.8377, 0.4308], ["Ga", 0.4575, 0.3273, 0.0299], ["O", 0.1899, 0.1728, 0.9279], ["Nb", 0.1086, 0.5779, 0.1798], ["O", 0.2292, 0.4337, 0.8894], ["O", 0.5661, 0.9167, 0.2558], ["O", 0.6091, 0.0965, 0.1104], ["Ga", 0.8091, 0.5189, 0.1232], ["O", 0.1091, 0.5284, 0.677], ["O", 0.0564, 0.2491, 0.1296], ["O", 0.4416, 0.9514, 0.9856], ["O", 0.7509, 0.2566, 0.2557], ["O", 0.1803, 0.861, 0.3499], ["Ga", 0.6456, 0.7783, 0.2415], ["Nb", 0.8683, 0.3337, 0.8795], ["O", 0.8595, 0.2953, 0.7248], ["O", 0.0201, 0.9343, 0.1983], ["Nb", 0.0242, 0.146, 0.4915], ["Ga", 0.1554, 0.3178, 0.002], ["Ga", 0.9359, 0.79, 0.1722], ["O", 0.1677, 0.9168, 0.9995], ["Ga", 0.3413, 0.8339, 0.8926], ["Ga", 0.7605, 0.3834, 0.3488], ["Nb", 0.5663, 0.6267, 0.9823], ["O", 0.8746, 0.1694, 0.5301], ["O", 0.0346, 0.623, 0.8808], ["O", 0.1246, 0.7422, 0.1363], ["O", 0.1251, 0.4664, 0.08], ["Ga", 0.3034, 0.1975, 0.2103], ["O", 0.6172, 0.7937, 0.9787], ["O", 0.4119, 0.7018, 0.994], ["Ga", 0.6656, 0.0255, 0.642], ["Ga", 0.5773, 0.7731, 0.5037], ["O", 0.2866, 0.9682, 0.8044], ["O", 0.3452, 0.8549, 0.1774], ["O", 0.5283, 0.2759, 0.9039], ["O", 0.4181, 0.0848, 0.2422], ["Ga", 0.0294, 0.8471, 0.4314], ["Ga", 0.0721, 0.7804, 0.9239], ["O", 0.5431, 0.6712, 0.1792], ["Ga", 0.0305, 0.0972, 0.1807], ["Ga", 0.5645, 0.9143, 0.8886], ["O", 0.7434, 0.3896, 0.4985], ["O", 0.2839, 0.6019, 0.2094], ["O", 0.8047, 0.9733, 0.7013], ["O", 0.134, 0.5102, 0.3295], ["O", 0.6535, 0.7779, 0.6477], ["O", 0.4676, 0.8183, 0.7938], ["Nb", 0.502, 0.0137, 0.3974], ["O", 0.3957, 0.1643, 0.7092], ["Ga", 0.5378, 0.186, 0.7811], ["Ga", 0.3074, 0.5195, 0.3536], ["O", 0.7264, 0.6138, 0.0296], ["O", 0.461, 0.5051, 0.3409], ["O", 0.7751, 0.8112, 0.1585], ["O", 0.9411, 0.8018, 0.0141], ["O", 0.6458, 0.1882, 0.6528], ["Ga", 0.8115, 0.8003, 0.6781], ["O", 0.7495, 0.9643, 0.9499], ["Ga", 0.7798, 0.8043, 0.99], ["Ga", 0.108, 0.891, 0.6501], ["O", 0.9463, 0.7613, 0.3286], ["Ga", 0.0148, 0.6228, 0.5962], ["O", 0.9354, 0.5677, 0.4663], ["Ga", 0.5443, 0.4812, 0.2174], ["O", 0.273, 0.299, 0.3216], ["O", 0.4971, 0.6448, 0.5772], ["O", 0.0196, 0.334, 0.9062], ["O", 0.1988, 0.0667, 0.1841], ["Ga", 0.2912, 0.8091, 0.458], ["O", 0.1325, 0.0665, 0.705], ["O", 0.3913, 0.0571, 0.5005], ["Ga", 0.8834, 0.618, 0.8295], ["O", 0.0695, 0.3219, 0.4863], ["O", 0.3065, 0.4376, 0.5063], ["O", 0.8752, 0.119, 0.1351], ["O", 0.7779, 0.1819, 0.9102], ["Nb", 0.1872, 0.8998, 0.1775], ["O", 0.042, 0.979, 0.5218], ["O", 0.2213, 0.725, 0.882], ["Ga", 0.3539, 0.5718, 0.5778], ["O", 0.5051, 0.4866, 0.0547], ["O", 0.5888, 0.1468, 0.3834], ["Ga", 0.8379, 0.0434, 0.8378], ["O", 0.0496, 0.8686, 0.7907], ["O", 0.0907, 0.7574, 0.5536], ["O", 0.285, 0.6512, 0.4585], ["Ga", 0.3885, 0.7024, 0.1503], ["O", 0.2633, 0.896, 0.5924], ["Nb", 0.1385, 0.0368, 0.8745], ["Ga", 0.7714, 0.2753, 0.5976], ["O", 0.3092, 0.2876, 0.0776], ["O", 0.0177, 0.1315, 0.3401], ["O", 0.9414, 0.6042, 0.1652]]}, "run_times": ["r²SCAN and HSE06 on the channel in our DFT code, 2 runs (3 to 12 atoms): 8 to 30 s each on 16 vCPUs (AMD EPYC, Intel Xeon).", "melt, quench and vibrations of the glass with PET-MAD, 6 runs (119 atoms): 2,538 to 2,994 s each on 4 vCPUs (AMD EPYC).", "r²SCAN relaxation of the glass in our DFT code, 6 runs (119 atoms): 226 to 784 s each on 16 vCPUs (AMD EPYC).", "levels of the glass in our DFT code, once with HSE06 and twice with dielectric-dependent PBE0, 6 runs (119 atoms): 378 to 863 s each on 16 vCPUs (AMD EPYC, Intel Xeon).", "melt and quench of the film with PET-MAD, 16 runs (147 atoms): 2,465 to 3,676 s each on 4 vCPUs (AMD EPYC).", "relaxation of the sheet on the film with PET-MAD and D3, 16 runs (183 atoms): 520 to 2,591 s each on 4 vCPUs (AMD EPYC).", "r²SCAN+rVV10 relaxation of the stack in our DFT code, 16 runs (183 atoms): 68 to 281 s each on 16 vCPUs (AMD EPYC, Intel Xeon)."]}